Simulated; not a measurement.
{"defect": "Si in place of Al", "place": "1.9 Å into the amorphous Al₂O₃ from interface 2, amorphous InGa₃Zn₂O₈ over amorphous Al₂O₃", "stack": "amorphous Al₂O₃ on amorphous InGa₃Zn₂O₈", "series": ["Si on the Al site of amorphous Al₂O₃ in a stack of amorphous Al₂O₃ on amorphous InGa₃Zn₂O₈, by its depth at interface 2, amorphous InGa₃Zn₂O₈ over amorphous Al₂O₃"], "model": "The clean cell has 270 atoms and is 11.0 × 11.0 Å in the plane. It repeats 14 Å of amorphous InGa₃Zn₂O₈ and 11 Å of amorphous Al₂O₃, with no vacuum. The periodic stack has 14 Å of amorphous InGa₃Zn₂O₈ and 11 Å of amorphous Al₂O₃, with two abrupt interfaces and no hydrogen. Both glasses were melted and quenched together, with walls to keep their cations from mixing, on the learned potential NEP89, and then annealed on the learned potential PET-MAD, while a restraint kept the layers from polarising along the normal. This one was chosen from 8 that r²SCAN relaxed, by their energies, gaps, built-in fields and odd coordinations. It was quenched as InGaZnO₄, and Ga then replaced half of the In, evenly in depth and on the sites with fewer neighbours. r²SCAN aged it by keeping whichever of 1022 local disturbances lowered it, and relaxed its atoms and its period at a fixed area. The glass rearranged on that replacement, with atoms moving by up to 2.2 Å, so a site may have other neighbours than in the InGaZnO₄ stack. It is one model of many possible local structures.", "method": "Plane-wave PAW DFT in our DFT code, with waves that fade out about a cutoff of 510 eV and end at 561, the one k-point (¼, ¼, ¼) and 0.01 eV of Gaussian smearing. The meta-GGA r²SCAN and the screened hybrid HSE06 each relaxed all the atoms, at a fixed lattice. The learned potential PET-MAD, which knows no charge, relaxed 48 starts near this site and proposed 12 forms. Rough neutral single points, and then the relaxed states' orbitals, suggested which charges could be stable with the Fermi level between about 0.0 and 4.5 eV on HSE06's scale below. No charge past ±4 was tried, nor past ±2 in a cell that differs from the clean one only by an O atom or an added H. r²SCAN relaxed the likeliest forms, and some that were built by rule, with the charge +1 or 0. In each charge that it held, it also relaxed any new form among the lowest two that another learned potential found from those forms and 32 or more distortions. That search had two rounds, whose starts and forms are counted together, repeats included. The second had more and other distortions, and handed up to twice as many forms to r²SCAN. HSE06 relaxed the lowest of them and further starts, with the charge +1 or 0. Each charge's lowest state was then solved again, in every functional, with a free spin and a search for lower electronic states. A charge counts only if it stays at the defect. Its periodic images are removed by this study's own solution of Komsa and Pasquarello's model, with a Gaussian charge and a fitted dipole between layers of calculated permittivity, lined up at the far atoms. As a check, HSE06 relaxed each state again in a cell of twice the area, without that search. A layer's band edges are calculated apart, in the same functional on a k-mesh, and lined up by the potential at its inner atoms. They are the bulk material's, and lack a thin layer's confinement, though a monolayer's are those of the lone sheet. A crystal's have r²SCAN's shift from spin–orbit coupling, which nothing else has, and a glass's lie in the tails of its bands. No energy has vibrations or temperature.", "known_errors": "Against 10 measured levels of dangling bonds at Si and SiC under SiO₂, HSE06 was 0.58 eV off on average (28% of the gap). That failed our check, as it did no better between like cases than predicting no change. On Si its +1/0 levels were on average 0.31 eV too low (28%), and its 0/−1 levels 0.13 eV too high (12%). On SiC those of a C adatom over a second-layer C, which may not be the measured centre, were 2.01 eV too high (62%). Against 46 measured levels of main-group defects in bulk crystals, placed in the middle of such stacks' channels, HSE06 gave a value for 43, and was 0.13 eV off on average (7% of the gap). That missed our marks, but beat predicting no change between like cases. Against 24 measured levels of transition metals placed likewise, HSE06 was 0.18 eV off on average (13% of the gap). That passed our check. Against 9 measured levels in insulators, which are less surely assigned, HSE06 gave a value for 7, and was 0.54 eV off on average (8% of the insulator's calculated gap), mostly too low. That missed our marks, but beat predicting no change between like cases. Against 36 measured valence offsets at insulators, HSE06 was 0.73 eV off on average (36% of their size), mostly too low. That missed our marks, but beat predicting no change between like cases. HSE06's isotropic hyperfine couplings were a median of 22% from 9 measured ones. That missed our marks, but beat predicting no change between like cases. A 4×4 k-mesh moved r²SCAN's formation energies of seven defects by up to 0.03 eV (about 1%) in a stack on Si that is 12 Å wide, and a Si vacancy's by 0.18 eV (about 5%) in one of 11 Å. The search for forms had one round unless the method says two, and it can miss a lower one, above all in a glass. After one round, a harder search put some charge over 0.1 eV lower in r²SCAN in 18 of 70 random defects, by 0.55 eV on average (19% of those formation energies) and up to 1.3. After two, a third round did so in 8 of 50 others, by 0.47 eV on average (23% of those formation energies) and up to 1.0. A state with fewer than two unpaired electrons had our DFT code's light search for lower electronic states, and its standard one lowered none of 180 such states. In 139 defects, VASP's r²SCAN levels on the same structures differed by 0.02 eV on average (0.8% of the first layer's HSE06 gap).", "notes": ["None of the other charges that were tried gave HSE06 a deep level in that range. This cell can't show a shallow level.", "The defect may have further levels in its own layer's wider gap, since a charge whose orbital lies in the bands of amorphous InGa₃Zn₂O₈ can't be kept on it here.", "In HSE06 the valence band of amorphous Al₂O₃ reaches into the gap of amorphous InGa₃Zn₂O₈, to 0.34 eV, so a level or a Fermi level under that lies in that band."], "conventions": "Edges, levels and orbitals count from each functional's own valence edge of amorphous InGa₃Zn₂O₈, where that layer comes nearest to the defect. A formation energy has the Fermi level there, and exchanges atoms with Si and fcc Al. A solid element has its r²SCAN structure, a dense k-mesh, and no spin unless it's Cr, Mn, Fe, Co or Ni. A hybrid's energy for a metal is a doubtful zero, as the program often warned there of an unstable state, and its search lowered Co and Ni by 0.1 to 0.3 eV an atom. Atoms keep their numbers in the clean stack. The near atoms' places count from the defect's centre, with z across the layers. Each is at its periodic image nearest that, so a bond may cross the cell's edge. An IAO charge is an atom's charge in our DFT code's intrinsic atomic orbitals.", "the_site_in_the_clean_stack_in_HSE06": {"atoms": [{"atom": "Al160", "bonds_angstrom": ["O 1.689", "O 1.777", "O 1.778", "O 1.824"], "bond_angles_degrees": [103.1, 104.1, 105.7, 105.8, 116.3, 120.2], "iao_charge": 1.34}]}, "band_edges_eV": {"HSE06": {"amorphous InGa₃Zn₂O₈": {"valence": 0.0, "conduction": 2.86}, "amorphous Al₂O₃": {"valence": 0.34, "conduction": 5.78}}, "HISS": {"amorphous InGa₃Zn₂O₈": {"valence": 0.0, "conduction": 3.81}, "amorphous Al₂O₃": {"valence": 0.3, "conduction": 6.81}}, "TASK": {"amorphous InGa₃Zn₂O₈": {"valence": 0.0, "conduction": 2.71}, "amorphous Al₂O₃": {"valence": 0.24, "conduction": 6.35}}, "r²SCAN": {"amorphous InGa₃Zn₂O₈": {"valence": 0.0, "conduction": 1.71}, "amorphous Al₂O₃": {"valence": 0.3, "conduction": 4.68}}}, "lowest held charges as the Fermi level rises through the gap of amorphous InGa₃Zn₂O₈": {"HSE06": ["+1"], "HISS": ["+1"], "TASK": ["+1"], "r²SCAN": ["+1"]}, "charge_states": [{"charge": "+1", "formation_energy_eV": {"HSE06": -2.3, "HISS": -2.81, "r²SCAN": -1.32}, "in_HSE06": {"net_spin_moment_mu_B": 0, "atoms": [{"atom": "Si271", "bonds_angstrom": {"O73": 1.581, "O244": 1.658, "O194": 1.664, "O89": 1.67}, "bond_angles_degrees": [105.0, 105.5, 106.3, 108.9, 114.5, 116.0], "iao_charge": 1.78}, {"atom": "O82", "bonds_angstrom": {"Al172": 1.881, "Al153": 1.911, "Al176": 2.101, "Al171": 2.15}, "bond_angles_degrees": [88.0, 89.9, 93.0, 96.8, 97.4, 173.0], "iao_charge": -0.87, "iao_charge_in_the_clean_stack": -0.87}, {"atom": "Al149", "bonds_angstrom": {"O105": 1.737, "O204": 1.758, "O134": 1.76, "O130": 1.789}, "bond_angles_degrees": [92.8, 93.0, 114.4, 116.1, 117.4, 118.3], "iao_charge": 1.31, "iao_charge_in_the_clean_stack": 1.29}], "new_bonds_angstrom": {"O73–Si271": 1.58, "O82–Al176": 2.1, "O89–Si271": 1.67, "O194–Si271": 1.66, "O244–Si271": 1.66}, "broken_bonds_angstrom": {"O82–Al149": 2.6}, "largest_move_of_a_host_atom_angstrom": {"within 5 Å": 0.15, "beyond": 0.26}, "included_correction_for_periodic_images_eV": 0.07, "near_atoms_angstrom": {"Si271": [0.0, 0.0, 0.0], "O73": [-1.46, 0.59, -0.12], "O244": [0.57, -0.81, -1.33], "O194": [0.96, 1.27, 0.5], "O89": [0.03, -1.09, 1.26], "Al181": [-0.02, 2.41, 1.6], "O135": [-1.06, 1.36, 2.51], "Al165": [2.32, -1.54, -1.3], "Ga5": [-1.14, -0.54, 2.85], "Al177": [2.68, 1.68, 0.04], "Al166": [-2.36, 2.11, 0.01], "Al161": [-0.47, -1.06, -2.96], "O222": [3.19, 0.23, -0.72], "O255": [-2.23, -1.18, -2.09], "Ga9": [1.69, -1.91, 2.1], "O97": [2.66, -2.02, 0.48], "O236": [-0.36, 2.83, -1.83], "Al176": [-5.43, -1.44, -5.26], "Al171": [3.2, -2.22, -7.07], "Al153": [-4.09, -0.66, -7.58], "O82": [5.21, -1.51, -7.33], "O134": [2.88, -1.75, -8.86], "Al172": [-5.21, -3.27, -7.62], "Al149": [4.38, -1.73, -9.78], "O204": [-5.39, -2.91, -9.39], "O105": [4.94, -0.14, -10.2], "O130": [4.3, -2.24, -11.5]}}, "change of HSE06's formation energy in a cell of twice the area, eV": 0.02, "higher_forms_without_the_electronic_search": {"HSE06": [{"eV_higher": 0.05, "net_spin_moment_mu_B": 0, "new_bonds_angstrom": {"O73–Si271": 1.59, "O82–Al176": 2.13, "O97–Al187": 1.93, "O194–Si271": 1.67, "O236–Si271": 1.64, "O244–Si271": 1.67}, "broken_bonds_angstrom": {"O82–Al149": 2.58, "Al151–O236": 2.58, "Al187–O249": 2.73}}], "r²SCAN": [{"eV_higher": 0.13, "net_spin_moment_mu_B": 0, "new_bonds_angstrom": {"O73–Si271": 1.59, "O82–Al176": 2.16, "O97–Al187": 1.93, "O194–Si271": 1.67, "O236–Si271": 1.65, "O244–Si271": 1.68}, "broken_bonds_angstrom": {"O82–Al149": 2.56, "Al151–O236": 2.58, "Al187–O249": 2.74}}]}}], "to_add_to_HSE06's_formation_energies_eV": {"with Al from amorphous Al₂O₃ that is in equilibrium with the element O": -7.49}, "charges_tried_and_not_held": {"HSE06": {"0": "an electron lay in the stack's own empty states, wholly or in part"}, "r²SCAN": {"0": "an electron lay in the stack's own empty states, wholly or in part"}}, "agreement_of_the_functionals": {"formation_energies_of_one_sign": "1 of 1"}, "run_times": ["r²SCAN relaxation in our DFT code (270 atoms): 85 s on 16 vCPUs (AMD EPYC).", "search of the defect's forms with the learned potential PET-MAD, 2 runs (270 atoms): 375 s each on 16 vCPUs (AMD EPYC).", "r²SCAN single point with a search for lower states in our DFT code (270 atoms): 137 s on 16 vCPUs (AMD EPYC).", "r²SCAN rough single points on the proposed forms in our DFT code, 2 runs (270 atoms): 84 to 184 s each on 16 vCPUs (Intel Xeon 6975P-C).", "r²SCAN relaxation in our DFT code, 7 runs (270 atoms): 12 to 19 s each on one H100.", "relaxations with a learned potential, and not DFT, 2 runs (270 atoms): 11 to 19 s each on one shared H100.", "r²SCAN single point with a search for lower states in our DFT code (270 atoms): 13 s on one H100.", "HSE06 relaxation in our DFT code, 2 runs (270 to 540 atoms): 25 to 29 s each on one H200.", "HSE06 single point with a search for lower states in our DFT code (270 atoms): 588 s on 32 vCPUs (AMD EPYC).", "HSE06 relaxation in our DFT code, 4 runs (270 to 540 atoms): 16 to 45 s each on one H100.", "HSE06 single point with a search for lower states in our DFT code (270 atoms): 38 s on one H100.", "HISS single point with a search for lower states in our DFT code (270 atoms): 62 s on one H100.", "HISS single point with a search for lower states in our DFT code (270 atoms): 559 s on 32 vCPUs (AMD EPYC).", "TASK single point with a search for lower states in our DFT code (270 atoms): 14 s on one H100.", "TASK single point with a search for lower states in our DFT code (270 atoms): 145 s on 16 vCPUs (AMD EPYC)."]}